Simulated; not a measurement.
{"material": "amorphous C₈₇N₇Si₆ at 2.672 g/cm³", "family": "covalent amorphous films", "design": {"base": "C", "second": "N", "second_percent": 7, "third": "Si", "third_percent": 6, "fourth": null, "fourth_percent": 0, "packing": 79}, "nominal_atomic_percent": {"C": 87.0, "N": 7.0, "Si": 6.0}, "method": "Learned potentials (NEPs) cooled 6 melts of about 102 atoms (starting temperature 4700 to 5500 K) at 48 to 180 K/ps, at the design's density. Of several coolings of each, the amorphous one of lowest energy was annealed by the learned potential PET-MAD. The amorphous ones were 4 from NEP89. r²SCAN+rVV10 then relaxed each glass's atoms at 0 K. Springs hindered gas molecules from forming while it was hot, and where there is Si they also hinder any O from bonding to C or H. The density is an input. So fast a quench leaves far more dangling bonds than a real film has, and the composition may really crystallise or unmix. VASP then calculated the cells in r²SCAN+rVV10 at one k-point, without spin. A cell counts as relaxed if no force is over 0.15 eV/Å. A learned potential proposes how the ions follow a strain or a field, and directions in which it slides are pinned. That can leave one cell's modulus a fifth too high. The moduli are Voigt's averages, an upper bound. Neighbours are counted within 0.4 Å of the sum of their covalent radii but not across four-membered rings, and their means are over the atoms other than hydrogen. The mean bond length averages each kind of bond's median, and leaves out bonds to hydrogen. The formation energy is from the elements' crystals and molecules, whose runs had their own cutoff and k-meshes, with no correction. The electrons' responses are plain r²SCAN's. The spectrum is of independent electrons on a finer mesh, with the empty bands raised by HSE06's shift. The index is at 633 nm, from ε∞ in a finite field, with that spectrum's dispersion. A defect's absorption can pull a cell's index below √ε∞.", "check_against_measurements": {"summary": "Against measurements on deposited films, at their measured densities, this method's mean error, and its root-mean-square error in a change, were: Young's modulus 15% high and 31% (9 cases, and 4 with no value); index 31% high and 76% (10 cases, and 7 with no value); dielectric constant κ 4% low and 23% (13 cases, and 1 with no value). Over amorphous materials of all sorts, they were 1% high and 2% for 50 bond lengths, and 1% high and 13% for 53 coordination numbers. The index did no better than predicting no change. No formation energy or thermal conductivity was compared.", "properties": {"Young's modulus": {"bar": "missed, with an error in a change of 31%, against a bar of 22% and 143% for predicting no change", "least_change_taken_as_resolved": "37%"}, "dielectric constant κ": {"bar": "missed, with an error in a change of 23%, against a bar of 15% and 40% for predicting no change", "least_change_taken_as_resolved": "27%"}, "mean bond length": {"bar": "missed, with an error in a change of 2.7% among films, against a bar of 2% and 22% for predicting no change", "least_change_taken_as_resolved": "4%"}, "mean coordination number": {"bar": "missed, with an error in a change of 13% (15% among films), against a bar of 10% and 69% for predicting no change", "least_change_taken_as_resolved": "17%"}}, "failed": {"refractive index": "an error in a change of 76%, against a bar of 3.5% and 18% for predicting no change"}}, "density_g_per_cm3": {"mean": 2.672, "standard_error": 0.0, "cells": 4}, "youngs_modulus_gpa": {"mean": 374.642, "standard_error": 29.499, "cells": 4}, "mean_coordination": {"mean": 3.317, "standard_error": 0.056, "cells": 4}, "mean_bond_length_angstrom": {"mean": 1.516, "standard_error": 0.014, "cells": 4}, "formation_energy_ev_per_atom": {"mean": 0.483, "standard_error": 0.018, "cells": 4}, "pressure_gpa": {"mean": 3.603, "standard_error": 3.105, "cells": 4}, "reuss_lower_bound_on_youngs_modulus_gpa": 294.546, "neighbours": {"C": {"C": {"number": 3.059, "median_distance_angstrom": 1.466}, "N": {"number": 0.108, "median_distance_angstrom": 1.411}, "Si": {"number": 0.139, "median_distance_angstrom": 1.894}}, "N": {"C": {"number": 1.267, "median_distance_angstrom": 1.411}, "Si": {"number": 1.567, "median_distance_angstrom": 1.758}}, "Si": {"C": {"number": 2.042, "median_distance_angstrom": 1.894}, "N": {"number": 1.958, "median_distance_angstrom": 1.758}, "Si": {"number": 0.083, "median_distance_angstrom": 2.286}}}, "notes_on_the_results": {"remarks": ["2 of the 6 melts ended with crystallites or stacked layers, and are left out.", "Cell 1 gave no response to a field. Its gap in r²SCAN is under 0.25 eV, which is too narrow for a finite field.", "Cell 3 gave no response to a field. Its gap in r²SCAN is under 0.25 eV, which is too narrow for a finite field.", "Cell 4 gave no response to a field. The electrons didn't reach self-consistency.", "HSE06's highest filled and lowest empty levels at Γ, which may be a defect's, lie 0.31, 0.31, 0.39 eV apart in the cells. It puts the six levels on each side of the gap 0.48 eV further apart, on average, than r²SCAN does."]}, "run_times": ["melt and quenches on learned NEPs in LAMMPS, and an anneal on PET-MAD-S 1.6, 6 runs (97 to 104 atoms): 3,740 to 4,278 s each on 4 vCPUs (Intel Xeon).", "r²SCAN+rVV10 relaxation in VASP, 4 runs (97 to 104 atoms): 305 to 844 s each on 16 vCPUs (AMD EPYC, Intel Xeon).", "a step, with no result, 3 runs: 29 to 2,908 s each on 16 vCPUs (AMD EPYC, Intel Xeon).", "r²SCAN+rVV10 elastic constants in VASP, 4 runs (97 to 104 atoms): 384 to 1,348 s each on 16 vCPUs (AMD EPYC, Intel Xeon).", "HSE06 levels in VASP, 3 runs (97 to 104 atoms): 57 to 370 s each on 16 vCPUs (AMD EPYC, Intel Xeon).", "r²SCAN optical spectrum in VASP, 3 runs (97 to 104 atoms): 265 to 391 s each on 16 vCPUs (AMD EPYC)."]}